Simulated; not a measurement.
{"formula": "NaHIBr", "space_group": "Cm", "property": "Bader charges", "method": {"name": "r²SCAN+rVV10, with Bader's analysis of the density", "program": "our DFT code", "known_error": "In our tests on over 100 crystals, our DFT code's and VASP's mean charges of an element differed by 0.01 e in the median, and by about 0.3 e at most, in perchlorates, where our DFT code's match a calculation with all the electrons."}, "notes": ["A Bader charge is not an oxidation state: in a salt it's usually smaller, and in an alloy it also counts how the atoms share the space.", "Our own script averages the atoms' charges, and gives any maximum of the density on a bond between two like atoms of a non-metal or metalloid to those atoms.", "The values leave out spin–orbit coupling.", "The remaining notes are on the crystal's structure and ground state.", "The gap of a halide in r²SCAN+rVV10 is typically 25 to 35% too narrow, by our tests.", "With spin–orbit coupling a gap in r²SCAN+rVV10 is usually too narrow, so it needn't be nearer the real one than the gap without."], "caution": "The crystal's structure or ground state is in some doubt; see the notes after the results.", "structure": {"cell": {"a": 7.329, "b": 4.788, "c": 7.483, "beta": 122.49}, "sites": [["Na", "2a", 0, 0, 0], ["H", "2a", 0.492, 0, 0.4588], ["I", "2a", 0.4875, 0, 0.7111], ["Br", "2a", 0.4767, 0, 0.2247]], "relaxed_in": "r²SCAN+rVV10", "starting_structure": "a calculated one from the Alexandria database"}, "values": {"mean_charges_e": {"Na": 0.87, "H": 0.21, "I": -0.51, "Br": -0.57}, "mean_basin_volumes_Å3": {"Na": 10.1, "H": 4.6, "I": 52.0, "Br": 42.6}}, "ground_state": {"method": "r²SCAN+rVV10", "program": "our DFT code", "energy_above_hull_meV_per_atom": 68, "magnetic_order": "none"}, "notes_on_the_results": {"notes": ["The remaining notes are on the crystal's structure and ground state.", "The crystal's relaxation moved far from the starting structure."]}, "run_times": {"this_property": ["Our DFT code, r²SCAN+rVV10 single point with Bader charges (4 atoms, 360 k-points): 8 s on 4 vCPUs (AMD EPYC)."]}}